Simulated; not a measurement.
{"material": "monolayer GaSe on ZrSiTe", "family": "contacts to monolayer semiconductors", "design": {"channel": "GaSe", "contact": "ZrSiTe", "face": null}, "system": "monolayer GaSe on ZrSiTe", "channel": "GaSe", "contact": "ZrSiTe", "contact_structure": "ZrSiS type", "contact_face": "(001)", "method": "One unstrained sheet on a slab of the contact, relaxed in r²SCAN+rVV10 by our DFT code, with 0.1 eV of Gaussian smearing, from a structure that the learned potential PET-MAD had chosen and relaxed. The free sheet's HSE06 band edges, with spin–orbit shifts from r²SCAN in VASP, are placed by the electrostatic potential at the sheet's innermost atoms. The values are the cells' weighted mean.", "check_against_measurements": {"summary": "Against published spectra of 18 monolayers on clean conductors (such as those of Bruix et al.), hole barriers were 0.20 eV off (root mean square, and 0.64 at worst), and the change from one channel to another 0.13 eV off, while three monolayer transistors' electron barriers (Xing et al. and Liu et al.) were 0.16 to 0.63 eV under the calculated ones. The change from one contact to another is much less sure: in those spectra it was 0.23 eV off, no better than predicting no change (0.20), and in devices, mostly of thicker flakes that were calculated as one sheet, it was 0.34 eV off against 0.42, a gain that rests on one laboratory's series, with only 5 of 14 large calculated changes measured at half their size or more. One more measured contact gave no result, as its relaxation didn't settle. A later comparison, with one spectrum each of MoSSe, WSSe, PtTe₂, phosphorene, arsenene and PbI₂ (such as that of Sakano et al.), was worse: their hole barriers were 0.38 eV off (0.73 for phosphorene), and a change of channel 0.41 eV, against 0.73 for predicting none. Beyond those, only the dichalcogenides of Mo and W, PtSe₂, InSe and GaSe were compared. The other properties, the metallic compounds and most of the other contacts weren't.", "properties": {"electron barrier": {"bar": "missed, with an error of 0.23 eV in a change of contact in spectra, against 0.20 for predicting no change, though it met the bar in devices and, over all the spectra, for a change of channel", "least_change_taken_as_resolved": "0.45 eV"}, "hole barrier": {"bar": "missed, with an error of 0.23 eV in a change of contact in spectra, against 0.20 for predicting no change, though it met the bar in devices and, over all the spectra, for a change of channel", "least_change_taken_as_resolved": "0.45 eV"}}, "failed": {"a barrier's change between two contacts, against spectra": "an error in a change of 0.23 eV, against a bar of 0.40 and 0.20 for predicting no change, though it beat that against devices"}}, "limits": "This is an ideal, clean and static contact to an undoped sheet, unlike a metal that is evaporated straight onto one. The free sheet's edges are moved rigidly, which leaves out the contact's screening of the gap and the mixing of their states. Barriers read from transistors can be far lower. Only pure Fe, Co and Ni have spin, and no charge density wave is looked for, though a contact's free top layer can relax into one. The sheet can shift one thin slab's work function by up to about 0.3 eV.", "definitions": "The electron barrier is the sheet's conduction edge less the Fermi level, and the hole barrier the Fermi level less its valence edge. The spacing is between the two facing planes of atoms. The work of separation parts the two without letting either relax.", "free_sheet": {"structure": "GaSe type", "lattice_A": [3.75, 3.75], "ionisation_energy_eV": 6.312, "electron_affinity_eV": 3.324}, "values": {"electron_barrier_eV": 1.541, "hole_barrier_eV": 1.446, "work_function_of_slab_underside_eV": 4.904, "vacuum_level_change_on_adding_sheet_eV": -0.036, "rigid_work_of_separation_J_per_m2": 0.237, "spacing_between_outer_planes_A": 3.642}, "cells": [{"contact_thickness": "1 layer", "contact_strains": [0.0177, 0.0073], "area_A2": 97.44, "weight": 0.454, "values": {"electron_barrier_eV": 1.593, "hole_barrier_eV": 1.395, "work_function_of_slab_underside_eV": 4.946, "vacuum_level_change_on_adding_sheet_eV": -0.025, "rigid_work_of_separation_J_per_m2": 0.236, "spacing_between_outer_planes_A": 3.64}, "largest_force_eV_per_A": 0.04, "structure_from_learned_potential": {"cell_A": [[3.75, 0.0, 0.0], [-0.0, 25.982, 0.0], [0.0, 0.0, 29.472]], "symbols": ["Ga", "Ga", "Se", "Se", "Ga", "Ga", "Se", "Se", "Ga", "Ga", "Se", "Se", "Ga", "Ga", "Se", "Se", "Ga", "Ga", "Se", "Se", "Ga", "Ga", "Se", "Se", "Ga", "Ga", "Se", "Se", "Ga", "Ga", "Se", "Se", "Te", "Te", "Te", "Te", "Te", "Te", "Te", "Zr", "Zr", "Zr", "Zr", "Zr", "Zr", "Zr", "Si", "Si", "Si", "Si", "Si", "Si", "Si", "Si", "Si", "Si", "Si", "Si", "Si", "Si", "Zr", "Zr", "Zr", "Zr", "Zr", "Zr", "Zr", "Te", "Te", "Te", "Te", "Te", "Te", "Te"], "positions_A": [[1.077, 11.058, 21.142], [1.075, 11.042, 18.697], [1.084, 13.234, 22.29], [1.089, 13.2, 17.505], [2.959, 14.306, 21.108], [2.961, 14.303, 18.659], [2.953, 16.468, 22.286], [2.948, 16.489, 17.514], [1.077, 17.56, 21.126], [1.075, 17.576, 18.679], [1.087, 19.704, 22.34], [1.096, 19.771, 17.558], [2.963, 20.806, 21.191], [2.967, 20.829, 18.745], [2.952, 22.945, 22.42], [2.946, 23.024, 17.644], [1.075, 24.052, 21.275], [1.074, 24.071, 18.833], [1.087, 26.206, 22.472], [1.096, 26.238, 17.688], [2.963, 27.294, 21.305], [2.966, 27.295, 18.862], [2.95, 29.47, 22.459], [2.943, 29.441, 17.685], [1.073, 30.542, 21.275], [1.07, 30.529, 18.833], [1.084, 32.729, 22.405], [1.09, 32.661, 17.622], [2.96, 33.787, 21.21], [2.962, 33.763, 18.765], [2.954, 35.977, 22.333], [2.949, 35.907, 17.564], [0.008, 22.257, 13.946], [-0.004, 18.55, 13.952], [0.001, 14.846, 13.95], [0.006, 11.142, 13.946], [-0.009, 7.431, 13.947], [0.014, 3.714, 13.943], [-0.011, -0.005, 13.955], [1.879, 20.407, 12.589], [1.872, 16.7, 12.59], [1.88, 12.992, 12.589], [1.872, 9.282, 12.591], [1.878, 5.57, 12.592], [1.876, 1.852, 12.595], [1.873, 24.121, 12.596], [0.001, 20.415, 10.477], [-0.002, 16.704, 10.477], [0.002, 12.993, 10.477], [-0.001, 9.281, 10.478], [0.001, 5.569, 10.479], [0.0, 1.856, 10.48], [-0.001, 24.127, 10.481], [1.875, 22.269, 10.476], [1.873, 18.557, 10.474], [1.874, 14.847, 10.474], [1.875, 11.136, 10.474], [1.873, 7.424, 10.475], [1.875, 3.711, 10.477], [1.873, -0.002, 10.478], [0.0, 22.271, 8.363], [0.0, 18.559, 8.363], [0.0, 14.847, 8.363], [0.0, 11.135, 8.363], [0.0, 7.424, 8.363], [0.0, 3.712, 8.363], [0.0, 0.0, 8.363], [1.875, 20.415, 7.0], [1.875, 16.703, 7.0], [1.875, 12.991, 7.0], [1.875, 9.279, 7.0], [1.875, 5.568, 7.0], [1.875, 1.856, 7.0], [1.875, 24.126, 7.0]]}, "structure_after_dft": {"cell_A": [[3.75, 0.0, 0.0], [-0.0, 25.982, 0.0], [0.0, 0.0, 29.472]], "symbols": ["Ga", "Ga", "Se", "Se", "Ga", "Ga", "Se", "Se", "Ga", "Ga", "Se", "Se", "Ga", "Ga", "Se", "Se", "Ga", "Ga", "Se", "Se", "Ga", "Ga", "Se", "Se", "Ga", "Ga", "Se", "Se", "Ga", "Ga", "Se", "Se", "Te", "Te", "Te", "Te", "Te", "Te", "Te", "Zr", "Zr", "Zr", "Zr", "Zr", "Zr", "Zr", "Si", "Si", "Si", "Si", "Si", "Si", "Si", "Si", "Si", "Si", "Si", "Si", "Si", "Si", "Zr", "Zr", "Zr", "Zr", "Zr", "Zr", "Zr", "Te", "Te", "Te", "Te", "Te", "Te", "Te"], "positions_A": [[1.075, 11.061, 21.11], [1.074, 11.041, 18.679], [1.083, 13.24, 22.237], [1.09, 13.195, 17.479], [2.959, 14.306, 21.063], [2.962, 14.302, 18.628], [2.95, 16.461, 22.236], [2.945, 16.489, 17.489], [1.074, 17.555, 21.09], [1.073, 17.573, 18.657], [1.085, 19.69, 22.304], [1.093, 19.77, 17.547], [2.961, 20.798, 21.17], [2.965, 20.825, 18.738], [2.95, 22.933, 22.39], [2.943, 23.021, 17.644], [1.074, 24.047, 21.26], [1.071, 24.069, 18.832], [1.086, 26.198, 22.453], [1.095, 26.238, 17.695], [2.962, 27.292, 21.301], [2.966, 27.294, 18.873], [2.949, 29.47, 22.446], [2.943, 29.444, 17.702], [1.073, 30.546, 21.277], [1.071, 30.53, 18.849], [1.084, 32.738, 22.388], [1.092, 32.659, 17.63], [2.96, 33.791, 21.198], [2.964, 33.763, 18.768], [2.951, 35.988, 22.295], [2.947, 35.901, 17.555], [0.009, 22.26, 13.949], [-0.006, 18.551, 13.958], [-0.001, 14.846, 13.955], [0.005, 11.144, 13.951], [-0.011, 7.434, 13.955], [0.01, 3.717, 13.945], [-0.012, -0.005, 13.955], [1.877, 20.408, 12.61], [1.871, 16.701, 12.612], [1.878, 12.994, 12.609], [1.871, 9.285, 12.609], [1.876, 5.574, 12.61], [1.875, 1.855, 12.61], [1.873, 24.123, 12.61], [0.001, 20.413, 10.491], [-0.002, 16.702, 10.491], [0.001, 12.992, 10.49], [-0.002, 9.281, 10.49], [-0.0, 5.57, 10.491], [-0.0, 1.856, 10.492], [-0.001, 24.125, 10.492], [1.876, 22.268, 10.486], [1.874, 18.556, 10.486], [1.875, 14.847, 10.485], [1.875, 11.138, 10.485], [1.874, 7.427, 10.486], [1.876, 3.713, 10.486], [1.874, -0.001, 10.487], [0.0, 22.271, 8.366], [0.0, 18.559, 8.366], [0.0, 14.847, 8.366], [0.0, 11.135, 8.366], [0.0, 7.424, 8.366], [0.0, 3.712, 8.366], [0.0, 0.0, 8.366], [1.875, 20.415, 7.024], [1.875, 16.703, 7.024], [1.875, 12.991, 7.024], [1.875, 9.279, 7.024], [1.875, 5.568, 7.024], [1.875, 1.856, 7.024], [1.875, 24.126, 7.024]]}}, {"contact_thickness": "1 layer", "contact_strains": [0.0177, -0.0385], "area_A2": 146.16, "weight": 0.546, "values": {"electron_barrier_eV": 1.499, "hole_barrier_eV": 1.489, "work_function_of_slab_underside_eV": 4.869, "vacuum_level_change_on_adding_sheet_eV": -0.044, "rigid_work_of_separation_J_per_m2": 0.239, "spacing_between_outer_planes_A": 3.644}, "largest_force_eV_per_A": 0.013, "structure_from_learned_potential": {"cell_A": [[-11.251, 0.0, 0.0], [3.75, -12.991, 0.0], [0.0, 0.0, 29.554]], "symbols": ["Ga", "Ga", "Se", "Se", "Ga", "Ga", "Se", "Se", "Ga", "Ga", "Se", "Se", "Ga", "Ga", "Se", "Se", "Ga", "Ga", "Se", "Se", "Ga", "Ga", "Se", "Se", "Ga", "Ga", "Se", "Se", "Ga", "Ga", "Se", "Se", "Ga", "Ga", "Se", "Se", "Ga", "Ga", "Se", "Se", "Ga", "Ga", "Se", "Se", "Ga", "Ga", "Se", "Se", "Te", "Te", "Te", "Te", "Te", "Te", "Te", "Te", "Te", "Te", "Te", "Zr", "Zr", "Zr", "Zr", "Zr", "Zr", "Zr", "Zr", "Zr", "Zr", "Zr", "Si", "Si", "Si", "Si", "Si", "Si", "Si", "Si", "Si", "Si", "Si", "Si", "Si", "Si", "Si", "Si", "Si", "Si", "Si", "Si", "Si", "Si", "Zr", "Zr", "Zr", "Zr", "Zr", "Zr", "Zr", "Zr", "Zr", "Zr", "Zr", "Te", "Te", "Te", "Te", "Te", "Te", "Te", "Te", "Te", "Te", "Te"], "positions_A": [[-5.472, -11.351, 21.387], [-5.464, -11.345, 18.947], [-5.471, -9.179, 22.543], [-5.455, -9.182, 17.782], [-7.352, -8.103, 21.373], [-7.346, -8.107, 18.93], [-7.356, -5.938, 22.543], [-7.355, -5.948, 17.756], [-9.229, -4.856, 21.365], [-9.231, -4.858, 18.916], [-9.229, -2.696, 22.548], [-9.237, -2.688, 17.753], [-1.729, -11.35, 21.378], [-1.733, -11.346, 18.934], [-1.722, -9.183, 22.546], [-1.713, -9.189, 17.752], [-3.593, -8.1, 21.371], [-3.579, -8.093, 18.924], [-3.598, -5.935, 22.542], [-3.598, -5.929, 17.756], [-5.48, -4.86, 21.373], [-5.483, -4.867, 18.928], [-5.485, -2.697, 22.55], [-5.493, -2.696, 17.78], [-7.358, -1.61, 21.378], [-7.368, -1.611, 18.934], [-7.349, 0.555, 22.554], [-7.353, 0.556, 17.771], [2.02, -11.353, 21.388], [2.018, -11.355, 18.95], [2.023, -9.182, 22.546], [2.034, -9.203, 17.774], [0.15, -8.102, 21.366], [0.154, -8.101, 18.918], [0.15, -5.938, 22.539], [0.151, -5.938, 17.743], [-1.724, -4.857, 21.366], [-1.72, -4.854, 18.918], [-1.725, -2.694, 22.546], [-1.739, -2.675, 17.777], [-3.608, -1.614, 21.39], [-3.617, -1.619, 18.952], [-3.606, 0.556, 22.554], [-3.607, 0.544, 17.796], [0.15, -1.611, 21.376], [0.149, -1.609, 18.932], [0.151, 0.556, 22.55], [0.153, 0.571, 17.798], [1.358, -8.26, 14.106], [0.346, -11.802, 14.094], [-0.0, -0.011, 14.091], [-1.016, -3.552, 14.107], [-2.046, -7.086, 14.126], [-3.07, -10.629, 14.131], [-4.422, -2.36, 14.11], [-5.455, -5.906, 14.128], [-6.488, -9.451, 14.111], [-7.839, -1.186, 14.126], [-8.864, -4.728, 14.122], [-0.858, -9.445, 12.69], [-1.877, -12.99, 12.693], [-2.215, -1.184, 12.683], [-3.239, -4.727, 12.693], [-4.263, -8.268, 12.697], [-5.281, -11.812, 12.693], [-6.646, -3.545, 12.696], [-7.67, -7.085, 12.691], [2.557, -10.628, 12.682], [-10.051, -2.368, 12.688], [0.17, -5.906, 12.688], [0.85, -10.035, 10.552], [-3.922, -0.588, 10.553], [-0.509, -1.773, 10.552], [-1.535, -5.314, 10.554], [-2.559, -8.855, 10.555], [-3.579, -12.4, 10.555], [-4.943, -4.133, 10.556], [-5.965, -7.676, 10.556], [-6.987, -11.22, 10.553], [-8.349, -2.954, 10.554], [-9.374, -6.495, 10.553], [-0.342, -7.676, 10.564], [-1.364, -11.218, 10.566], [2.046, -12.4, 10.562], [-2.726, -2.955, 10.564], [-3.75, -6.496, 10.568], [-4.772, -10.038, 10.568], [-6.136, -1.771, 10.568], [-7.159, -5.313, 10.567], [-8.182, -8.855, 10.564], [-9.544, -0.59, 10.566], [0.684, -4.134, 10.564], [1.364, -8.267, 8.434], [0.341, -11.81, 8.434], [0.0, 0.0, 8.434], [-1.023, -3.543, 8.434], [-2.046, -7.086, 8.434], [-3.068, -10.629, 8.434], [-4.432, -2.362, 8.434], [-5.455, -5.905, 8.434], [-6.478, -9.448, 8.434], [-7.841, -1.181, 8.434], [-8.864, -4.724, 8.434], [-0.852, -9.448, 7.0], [-1.875, -12.991, 7.0], [-2.216, -1.181, 7.0], [-3.239, -4.724, 7.0], [-4.262, -8.267, 7.0], [-5.284, -11.81, 7.0], [-6.648, -3.543, 7.0], [-7.671, -7.086, 7.0], [2.557, -10.629, 7.0], [-10.058, -2.362, 7.0], [0.17, -5.905, 7.0]]}, "structure_after_dft": {"cell_A": [[-11.251, 0.0, 0.0], [3.75, -12.991, 0.0], [0.0, 0.0, 29.554]], "symbols": ["Ga", "Ga", "Se", "Se", "Ga", "Ga", "Se", "Se", "Ga", "Ga", "Se", "Se", "Ga", "Ga", "Se", "Se", "Ga", "Ga", "Se", "Se", "Ga", "Ga", "Se", "Se", "Ga", "Ga", "Se", "Se", "Ga", "Ga", "Se", "Se", "Ga", "Ga", "Se", "Se", "Ga", "Ga", "Se", "Se", "Ga", "Ga", "Se", "Se", "Ga", "Ga", "Se", "Se", "Te", "Te", "Te", "Te", "Te", "Te", "Te", "Te", "Te", "Te", "Te", "Zr", "Zr", "Zr", "Zr", "Zr", "Zr", "Zr", "Zr", "Zr", "Zr", "Zr", "Si", "Si", "Si", "Si", "Si", "Si", "Si", "Si", "Si", "Si", "Si", "Si", "Si", "Si", "Si", "Si", "Si", "Si", "Si", "Si", "Si", "Si", "Zr", "Zr", "Zr", "Zr", "Zr", "Zr", "Zr", "Zr", "Zr", "Zr", "Zr", "Te", "Te", "Te", "Te", "Te", "Te", "Te", "Te", "Te", "Te", "Te"], "positions_A": [[-5.467, -11.349, 21.372], [-5.461, -11.344, 18.944], [-5.464, -9.174, 22.51], [-5.453, -9.185, 17.773], [-7.347, -8.106, 21.348], [-7.343, -8.109, 18.918], [-7.359, -5.939, 22.5], [-7.356, -5.952, 17.74], [-9.229, -4.856, 21.328], [-9.233, -4.858, 18.89], [-9.233, -2.703, 22.513], [-9.243, -2.684, 17.742], [-1.729, -11.351, 21.362], [-1.733, -11.348, 18.93], [-1.715, -9.179, 22.509], [-1.712, -9.195, 17.74], [-3.585, -8.098, 21.343], [-3.575, -8.094, 18.91], [-3.596, -5.933, 22.5], [-3.6, -5.93, 17.741], [-5.481, -4.863, 21.343], [-5.484, -4.869, 18.912], [-5.493, -2.704, 22.517], [-5.498, -2.695, 17.775], [-7.364, -1.609, 21.358], [-7.374, -1.608, 18.925], [-7.348, 0.552, 22.529], [-7.353, 0.557, 17.765], [2.021, -11.356, 21.378], [2.018, -11.358, 18.953], [2.025, -9.179, 22.512], [2.039, -9.211, 17.766], [0.156, -8.102, 21.332], [0.158, -8.102, 18.896], [0.151, -5.939, 22.493], [0.148, -5.94, 17.718], [-1.722, -4.854, 21.333], [-1.721, -4.853, 18.898], [-1.728, -2.699, 22.516], [-1.744, -2.67, 17.771], [-3.614, -1.617, 21.376], [-3.623, -1.622, 18.951], [-3.609, 0.553, 22.53], [-3.606, 0.541, 17.8], [0.146, -1.61, 21.361], [0.144, -1.608, 18.931], [0.154, 0.556, 22.525], [0.154, 0.572, 17.802], [1.357, -8.259, 14.108], [0.344, -11.8, 14.097], [-0.002, -0.01, 14.093], [-1.016, -3.551, 14.108], [-2.047, -7.086, 14.131], [-3.073, -10.628, 14.134], [-4.42, -2.358, 14.115], [-5.455, -5.905, 14.131], [-6.49, -9.452, 14.112], [-7.838, -1.184, 14.133], [-8.863, -4.725, 14.129], [-0.858, -9.445, 12.709], [-1.877, -12.99, 12.712], [-2.216, -1.183, 12.7], [-3.239, -4.726, 12.712], [-4.262, -8.266, 12.716], [-5.282, -11.811, 12.711], [-6.647, -3.544, 12.716], [-7.671, -7.084, 12.711], [2.556, -10.628, 12.7], [-10.052, -2.365, 12.708], [0.17, -5.905, 12.709], [0.85, -10.036, 10.565], [-3.922, -0.589, 10.566], [-0.509, -1.774, 10.565], [-1.535, -5.315, 10.567], [-2.56, -8.856, 10.568], [-3.58, -12.401, 10.568], [-4.943, -4.134, 10.569], [-5.966, -7.677, 10.569], [-6.988, -11.221, 10.565], [-8.35, -2.954, 10.568], [-9.375, -6.495, 10.567], [-0.342, -7.676, 10.581], [-1.365, -11.219, 10.582], [2.046, -12.401, 10.577], [-2.727, -2.955, 10.58], [-3.75, -6.497, 10.583], [-4.773, -10.038, 10.583], [-6.136, -1.772, 10.583], [-7.159, -5.313, 10.583], [-8.183, -8.855, 10.579], [-9.545, -0.591, 10.581], [0.683, -4.134, 10.58], [1.364, -8.267, 8.438], [0.341, -11.81, 8.438], [0.0, 0.0, 8.438], [-1.023, -3.543, 8.438], [-2.046, -7.086, 8.438], [-3.068, -10.629, 8.438], [-4.432, -2.362, 8.438], [-5.455, -5.905, 8.438], [-6.478, -9.448, 8.438], [-7.841, -1.181, 8.438], [-8.864, -4.724, 8.438], [-0.852, -9.448, 7.029], [-1.875, -12.991, 7.029], [-2.216, -1.181, 7.029], [-3.239, -4.724, 7.029], [-4.262, -8.267, 7.029], [-5.284, -11.81, 7.029], [-6.648, -3.543, 7.029], [-7.671, -7.086, 7.029], [2.557, -10.629, 7.029], [-10.058, -2.362, 7.029], [0.17, -5.905, 7.029]]}}], "run_times": ["starting structure from the learned potential PET-MAD, 2 runs (74 to 114 atoms): 33 s each on 16 vCPUs (AMD EPYC, Intel Xeon).", "r²SCAN+rVV10 relaxation in our DFT code (74 atoms): 397 s on 16 vCPUs (AMD EPYC).", "r²SCAN+rVV10 single point in our DFT code, 2 runs (74 to 114 atoms): 161 to 303 s each on 60 vCPUs (Intel Xeon).", "r²SCAN+rVV10 single points on the whole and its two parts in our DFT code (74 atoms): 204 s on 16 vCPUs (AMD EPYC).", "r²SCAN+rVV10 relaxation in our DFT code (114 atoms): 329 s on 60 vCPUs (AMD EPYC).", "r²SCAN+rVV10 single points on the whole and its two parts in our DFT code (114 atoms): 149 s on 60 vCPUs (AMD EPYC)."]}